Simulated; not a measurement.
{"formula": "Ba5Sb2O9(O2)", "space_group": "C2/c", "property": "spin–orbit splittings at the band edges", "method": {"name": "r²SCAN with spin–orbit coupling", "program": "dft", "known_error": "In our tests on 11 semiconductors with no atom heavier than tellurium, r²SCAN's split-off energies were typically 5% under the measured ones (in Carrier and Wei, arXiv:cond-mat/0403409), while its gaps are usually too narrow, and its spin splittings have had only one test against measurement (Sakano et al., arXiv:1205.3005)."}, "notes": ["The bands, and so the gap, were made self-consistent with spin–orbit coupling, with no atom moved.", "The crystal has an inversion, which with time reversal keeps every level twofold, so no band's spins are split.", "The remaining notes are on the crystal's structure and ground state.", "The gap in r²SCAN is typically 20 to 30% too narrow, by our tests."], "values": {"r²SCAN_gap_without_the_coupling_eV": 3.56, "r²SCAN_gap_with_the_coupling_eV": 3.57, "valence_top_at": "Γ", "conduction_bottom_at": "Γ", "valence_spin_splitting_meV": 0, "valence_spin_splitting_coefficient_α_eV_Å": 0, "conduction_spin_splitting_meV": 0, "conduction_spin_splitting_coefficient_α_eV_Å": 0}, "structure": {"cell": {"a": 6.087, "b": 10.504, "c": 18.36, "beta": 91.73}, "sites": [["Ba", "4e", 0, 0.1629, 0.25], ["Ba", "8f", -0.0004, 0.4998, 0.3645], ["Ba", "8f", 0.0083, 0.1641, 0.4775], ["Sb", "8f", 0.01, 0.1677, 0.6715], ["O", "4e", 0, 0.6871, 0.25], ["O", "8f", 0.0221, 0.0061, 0.6221], ["O", "8f", 0.1053, 0.4635, 0.5003], ["O", "8f", 0.2136, 0.2452, 0.891], ["O", "8f", 0.2158, 0.0984, 0.7559], ["O", "8f", 0.242, 0.2542, 0.3741]], "relaxed_in": "r²SCAN", "starting_structure": "a guess, made by putting other elements into another crystal's structure, and relaxing or resizing it with learned potentials"}, "ground_state": {"method": "r²SCAN", "program": "dft", "energy_above_hull_meV_per_atom": 0, "magnetic_order": "none"}, "notes_on_the_results": {"notes": ["Without the coupling, neither edge is a threefold level that lies clear of the other bands, so no split-off energy is given."]}, "run_times": {"this_property": ["r²SCAN+SOC single point with band energies (36 atoms, 24 k-points, with a search for the band edges over many further k-points): 41 s on 16 vCPUs (AMD EPYC)."]}}